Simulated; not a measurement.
{"formula": "Cs2Au2Se3", "space_group": "C2/c", "property": "dielectric response", "method": {"name": "r²SCAN perturbation theory for the field, and r²SCAN+rVV10 finite displacements for the vibrations, at 0 K", "program": "dft", "known_error": "In our tests against measurements, in r²SCAN, electronic permittivities over 5, in transition metals' compounds, were typically 16% too high (12 crystals), and static ones under 20 in those compounds were 13% off (10, mostly measured at room temperature)."}, "notes": ["The indices and the reflectance, at normal incidence, hold well below the gap and above the vibrations, and the polarisability is by Clausius and Mossotti's relation. A single permittivity is a mean over directions, and the single index and the reflectance follow from the mean electronic permittivity. The principal indices are listed lowest first, and the birefringence is their spread.", "Tensors have x along a and y in the plane of a and b, and a Born tensor is that of the atom at its site's listed position, with a row for each direction of the field. An element's sites are numbered in the structure's order.", "The listed frequencies are harmonic, at Γ and transverse, with each degenerate set given once. Stability away from Γ wasn't calculated.", "The values leave out spin–orbit coupling.", "The remaining notes are on the crystal's structure and ground state.", "The gap in r²SCAN+rVV10 is typically 20 to 30% too narrow, by our tests."], "values": {"static_permittivity": 7.79, "electronic_permittivity": 5.34, "ionic_permittivity": 2.45, "refractive_index": 2.31, "principal_refractive_indices": [2.11, 2.333, 2.473], "birefringence": 0.364, "reflectance_below_the_gap": 0.157, "electronic_polarisability_Å3_per_formula_unit": 32.6, "static_permittivity_tensor": [[8.48, 0, -0.38], [0, 6.84, 0], [-0.38, 0, 8.06]], "electronic_permittivity_tensor": [[5.86, 0, -0.33], [0, 4.45, 0], [-0.33, 0, 5.7]], "born_charges_e": [{"site": "Cs", "mean": 1.38, "tensor": [[1.39, 0.03, 0.01], [0.18, 1.39, 0.12], [0.09, -0.07, 1.36]]}, {"site": "Au", "mean": 0.02, "tensor": [[-0.57, 0.51, 0.22], [0.23, 0.32, 0.59], [0.35, 0.92, 0.29]]}, {"site": "Se1", "mean": -1.44, "tensor": [[-1.28, 0, -0.27], [0, -1.59, 0], [-0.41, 0, -1.47]]}, {"site": "Se2", "mean": -0.67, "tensor": [[-0.19, -0.55, -0.09], [-0.19, -0.92, 0.03], [-0.23, -0.03, -0.91]]}], "infrared_active_frequencies_cm-1": [39, 40, 51, 52, 54, 59, 62, 64, 71, 72, 87, 96, 110, 195, 203, 215, 229, 243], "permittivity_that_each_adds": [0.0, 0.11, 0.17, 0.12, 0.41, 0.31, 0.12, 0.36, 0.03, 0.39, 0.19, 0.06, 0.05, 0.01, 0.0, 0.0, 0.08, 0.05], "other_optical_frequencies_cm-1": [23, 25, 41, 44, 48, 48, 51, 58, 60, 61, 64, 66, 70, 87, 94, 119, 197, 204, 222, 232, 244], "highest_polar_longitudinal_frequency_cm-1": 247}, "structure": {"cell": {"a": 9.66, "b": 13.333, "c": 7.178, "beta": 89.56}, "sites": [["Cs", "8f", 0.2282, 0.3929, 0.1353], ["Au", "8f", 0.0664, 0.2021, 0.4566], ["Se", "4e", 0, 0.0675, 0.25], ["Se", "8f", 0.1107, 0.3413, 0.6654]], "relaxed_in": "r²SCAN+rVV10", "starting_structure": "a measured one from the Crystallography Open Database"}, "ground_state": {"method": "r²SCAN+rVV10", "program": "dft", "energy_above_hull_meV_per_atom": 10, "magnetic_order": "none"}, "notes_on_the_results": {"notes": ["Of the 2.45 that the ions add to the mean permittivity, 0.41 comes from the vibration at 54 cm⁻¹ (kinetic energy 40% Cs, 31% Au and 29% Se), 0.39 from that at 72 cm⁻¹ (51% Se, 34% Cs and 15% Au) and 0.36 from that at 64 cm⁻¹ (70% Cs and 27% Au). The lowest vibration that adds 0.1 or more is at 40 cm⁻¹ (50% Se, 29% Au and 21% Cs), and adds 0.11. The polar vibrations' mean frequency, weighted by what each adds and taken over inverse squares, is 61 cm⁻¹.", "The lowest optical vibration's kinetic energy is 43% Au, 40% Se and 16% Cs, and the highest one's 63% Se and 37% Au.", "The structure's symmetry forbids piezoelectricity."]}, "run_times": {"this_property": ["r²SCAN+rVV10 finite-difference Γ-point phonons with their ground state (14 atoms, 36 k-points): 3.5 min on 16 vCPUs (Intel Xeon).", "r²SCAN DFPT permittivity and Born charges with their ground state (14 atoms, 36 k-points, further k-points of its own for the field's response): 85 s on 16 vCPUs (Intel Xeon).", "Together these used 79 vCPU-minutes."]}}